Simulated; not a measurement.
{"formula": "TiAl3", "space_group": "I4/mmm", "property": "core-level binding energy in X-ray photoemission", "of": {"line": "Al 2p3/2"}, "method": {"name": "HSE06 without the valence electrons' spin–orbit coupling, with a core electron lifted to the Fermi level on one atom in a supercell of 36 atoms, and the valence electrons relaxed (ΔSCF)", "program": "dft", "known_error": "In our tests without moments, this calculation in HSE06 missed 25 measured lines of B to Ti by 0.45 eV on average, mostly on the low side."}, "notes": ["The sites of Al are numbered as the structure lists them, and a value without a site is the mean over its atoms.", "The energies are the calculation's own, with no measured line to set their scale. In the supercell, the DFT code's search for a lower state of the electrons was off. Satellites, vibrations and surfaces are left out."], "caution": "The crystal's structure or ground state is in some doubt; see the notes after the results.", "values": {"binding_energy_from_the_fermi_level_eV": 72.17, "binding_energy_from_the_fermi_level_by_site_eV": {"Al1": 72.25, "Al2": 72.13}, "counted_from": "the Fermi level"}, "structure": {"cell": {"a": 3.824, "c": 8.562}, "sites": [["Ti", "2a", 0, 0, 0], ["Al", "2b", 0, 0, 0.5], ["Al", "4d", 0, 0.5, 0.25]], "relaxed_in": "r²SCAN", "starting_structure": "a calculated one from the Materials Project"}, "ground_state": {"method": "r²SCAN", "program": "dft", "energy_above_hull_meV_per_atom": 9, "magnetic_order": "none"}, "notes_on_the_results": {"notes": ["The same calculation in plain r²SCAN gives a mean of 73.72 eV. Part of that difference is the core's own, and alike in all of the element's crystals.", "The remaining notes are on the crystal's structure and ground state.", "The crystal lies 9 meV per atom above another structure of this formula, in space group I4/mmm too but with its atoms arranged differently."]}, "run_times": {"this_property": ["HSE06 single point (4 atoms, 432 k-points): 25 s on 16 vCPUs (AMD EPYC).", "HSE06 ΔSCF core-level binding energy from a ground state and a spin-polarised core-hole run, 2 runs (36 atoms, 45 k-points): 11 to 13 min each on 16 vCPUs (AMD EPYC).", "r²SCAN single point (4 atoms, 405 k-points): 9 s on 4 vCPUs (AMD EPYC).", "r²SCAN ΔSCF core-level binding energy from a ground state and a spin-polarised core-hole run, 2 runs (36 atoms, 45 k-points): 27 to 38 s each on 16 vCPUs (AMD EPYC).", "Together these used 6.9 vCPU-hours."]}}